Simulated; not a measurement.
{"formula": "CeCu3Fe4O12", "space_group": "Im-3", "property": "band gap", "method": {"name": "HSE06, without phonons or spin–orbit coupling", "program": "dft", "known_error": "In our tests HSE06 left no gap in two magnets that are measured to have one of about 1 eV or more."}, "notes": ["The calculation keeps the crystal's symmetry, so it could miss a gap that needs orbitals or charges to order, or atoms to pair.", "The remaining notes are on the crystal's structure and ground state.", "r²SCAN binds monovalent Cu in oxides too weakly against divalent Cu and the metal, by about 0.1 eV for each Cu atom in our test against measurement. So it makes Cu₂O unstable against CuO and Cu, though the real one is stable.", "r²SCAN+U can choose the wrong magnetic order, or give one to a crystal that really has none."], "caution": "The crystal's structure or ground state is in some doubt; see the notes after the results.", "values": {"band_gap_eV": 0.0, "sizes_of_the_largest_moments_within_atomic_spheres_μB": {"Fe": 3.95, "Cu": 0.42}}, "structure": {"cell": {"a": 7.4}, "sites": [["Ce", "2a", 0, 0, 0], ["Cu", "6b", 0, 0.5, 0.5], ["Fe", "8c", 0.25, 0.25, 0.25], ["O", "24g", 0, 0.1659, 0.3052]], "relaxed_in": "r²SCAN+U (U = 1 eV on Ce and 2.5 eV on Fe)", "starting_structure": "a calculated one from the Materials Project"}, "ground_state": {"method": "r²SCAN+U", "program": "dft", "energy_above_hull_meV_per_atom": 44, "band_gap_eV": 0.0, "magnetic_order": "antiferromagnetic"}, "notes_on_the_results": {"notes": ["The remaining notes are on the crystal's structure and ground state.", "Against the structure on which the magnetic orders were first compared, the lowest one's relaxation shifts atoms by up to 0.06 Å.", "The ground state's Fermi level lies about 0.1 eV above a gap of about 0.6 eV, with 2 electrons between them for every 40 atoms.", "The crystal comes out as a metal with its U, which suits insulators: a U favours moments, and an order of charges or orbitals that would open a gap can be missed."]}, "run_times": {"this_property": ["HSE06 single point with band energies, 2 runs (40 atoms, 54 k-points, bands at 2 k-points, spin-polarised): 6.4 to 8.4 min each on 32 vCPUs (AMD EPYC).", "PBEsol+U single point, 2 runs (40 atoms, 2×2×2 k-mesh, spin-polarised): 22 to 23 s each on 4 vCPUs (AMD EPYC).", "PBEsol+U search for the lowest filling of the orbitals (40 atoms, 2×2×2 k-mesh, spin-polarised, light settings): 92 s on 16 vCPUs (AMD EPYC).", "Together these used 8.4 vCPU-hours."]}}